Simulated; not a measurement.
{"formula": "CoTi2S4", "space_group": "C2/m", "property": "phonon-limited electrical resistivity", "method": {"name": "An attempt at harmonic phonons and their coupling to the electrons by linear response in r²SCAN, without spin–orbit coupling, and then at the Boltzmann equation, whose result our own script scales to the converged plasma energy", "program": "dft", "known_error": "In our tests it gave 0.35 to 1.6 times the measured resistivities of 37 compounds, and typically 0.85 times."}, "notes": ["Spin fluctuations are left out, and if they are strong here they would add to the resistivity.", "The remaining notes are on the crystal's structure and ground state.", "Without a U, r²SCAN can turn an insulating sulfide or selenide with moments into a metal, as r²SCAN did GaV₄S₈ in our tests, though most such metals had no gap in HSE06 either.", "r²SCAN can give a metal moments that are too large, or that the real one lacks, and can choose the wrong order."], "caution": "Some of these results are doubtful; see the notes after them.", "values": {"resistivity_300K_microohm_cm": null}, "structure": {"cell": {"a": 12.762, "b": 3.414, "c": 5.906, "beta": 117.47}, "sites": [["Co", "2a", 0, 0, 0], ["Ti", "4i", 0.254, 0, 0.2432], ["S", "4i", 0.1195, 0, 0.7908], ["S", "4i", 0.375, 0, 0.7107]], "relaxed_in": "r²SCAN", "starting_structure": "a calculated one from the Materials Project"}, "ground_state": {"method": "r²SCAN", "program": "dft", "energy_above_hull_meV_per_atom": 0, "magnetic_order": "antiferromagnetic"}, "notes_on_the_results": {"notes": ["No value is given. The ground state has moments, which a run in PBEsol didn't keep, and this calculation is of the crystal without them.", "The run's numbers follow all the same. They may be far off.", "The DFT code relaxed the crystal again in r²SCAN, where its volume is 4.7% smaller. Linear response gave its harmonic phonons and their coupling to the electrons, on a mesh that stands for a supercell 11 Å wide. The electrons' smearing of 0.4 eV, with which the phonons were calculated, can hide a weak charge-density wave. For the sums over the Fermi surface, the phonons and their coupling were interpolated onto a much denser mesh.", "By the Boltzmann equation, phonons give a perfect crystal 76.2 μΩ cm at 300 K, as the inverse of its mean conductivity. Its principal values are 60.9 at 57° to c, 73.0 along b and 108 at 29° to a.", "Carriers, in r²SCAN: a plasma energy of 2.66 eV, 0.70 states per eV per atom at the Fermi level, and a root mean square speed of 0.25 × 10⁶ m/s. The plasma energy is a root mean square over directions. Its principal values are 2.35 at 23° to a, 2.76 along b and 2.85 at 51° to c. The density of states is averaged over much less than 0.1 eV, and a mean over that range differs from it.", "Scattering: λ = 0.54, and λ_tr = 0.56 with each collision counted by how much it turns the current. Half of λ_tr comes from phonons under 24.0 meV. The lifetime, by Drude's formula, is 9.05 fs.", "In μΩ cm, the resistivity is 1207 λ_tr over the square of the plasma energy in eV, times 0.90 for how fully 300 K excites the phonons, and times 0.89 for the rest: the current favours the states that scatter least, and the bands change within kT of the Fermi level. With only the temperature and the phonons' excitation changed, as in Ziman's formula, it rises by 0.397% per K at 300 K, and falls to 7.64 μΩ cm at 77 K, where that formula errs high. Half of the resistivity at 77 K comes from phonons under 18.9 meV.", "The mean free path, weighted by the current, is 3.01 nm. A square wire 8 nm wide along the best of three directions at right angles would have 94.8 μΩ cm, if its walls scatter every electron diffusely. Wires in other directions may differ: in our two tests on cubic metals, they gave up to 7% more in NiAl, and about twice as much in ReO₃.", "By Drude's formula, the resistivity is scaled from the plasma energy on the Fermi surface's mesh to the converged one. The mean free path isn't scaled, and its change with the mesh isn't given. With an eighth of the points on the mesh for the Fermi surface, the resistivity comes out within 1%, and the wire's differs by under 1%. The full mesh's density of states is within 3% of the converged one. The phonons' own mesh wasn't refined. At q = (0, 0, 0.5), q = (0.5, 0.5, 0) and q = (1, 0, −0.5) in the reciprocal axes of the cell that is given, where a distortion would double the primitive cell, the phonons are merely interpolated, so an instability there could be missed."]}, "run_times": {"this_property": ["r²SCAN single point (7 atoms, 80 k-points): 6 s on 4 vCPUs (AMD EPYC).", "r²SCAN single point (7 atoms, 972 k-points): 7 s on 16 vCPUs (AMD EPYC).", "r²SCAN relaxation (7 atoms, 384 k-points, 7 steps): 12 s on 16 vCPUs (AMD EPYC).", "r²SCAN DFPT electron–phonon coupling with its ground state, Boltzmann resistivity and Eliashberg equations (7 atoms, 324 k-points, 12-point q-mesh, 6,144-point fine k- and q-mesh): 49 min on 60 vCPUs (Intel Xeon).", "Together these used 49 vCPU-hours."]}}